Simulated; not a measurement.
{"formula": "Ag2GeTe2Se", "space_group": "Cmc2_1", "property": "surface energy and band edges", "of": {"face": "(1 0 0)", "termination": "Te, with Ag at 0.14 Å beneath it as cut"}, "method": {"name": "r²SCAN+rVV10 on a slab, with HSE06 for the band edges that are marked so", "program": "dft", "known_error": "In our tests on ten faces, ionisation energies were on average 0.4 eV off in HSE06 and 0.8 in r²SCAN, and up to 1.1 and 1.7 too low (MgO), and seven faces' affinities 0.3 and 0.4 eV off on average, and up to 0.9 and 1.2; the surface energy is untested."}, "notes": ["The cut breaks 7.6 Ag–Te (2.80 Å) bonds per nm², for the two new faces together.", "The slab is bare and stoichiometric. A learned potential (PET-OMat) chose its cut and starting positions, from which r²SCAN+rVV10 relaxed it, with its middle held. A reconstruction may have been missed.", "The values leave out spin–orbit coupling.", "The remaining notes are on the crystal's structure and ground state.", "r²SCAN+rVV10 puts Cu's and Ag's filled d levels too high, so such a compound's gap is typically 0.6 to 1.1 eV too narrow, and can close."], "structure": {"cell": {"a": 13.163, "b": 7.478, "c": 7.023}, "sites": [["Ag", "8b", 0.1513, 0.165, 0], ["Ge", "4a", 0, 0.3503, 0.4902], ["Te", "8b", 0.1616, 0.1884, 0.3897], ["Se", "4a", 0, 0.3504, 0.851]], "relaxed_in": "r²SCAN+rVV10", "starting_structure": "a calculated one from the Alexandria database", "slab": {"atoms": 36, "thickness_A": 19.7, "surface_cell": {"a": 7.02, "b": 7.48, "gamma": 90.0}}}, "values": {"surface_energy_J_per_m2": 0.24, "ionisation_energy_eV": 4.99, "electron_affinity_eV": 4.81, "ionisation_energy_hse06_eV": 5.26, "electron_affinity_hse06_eV": 4.67, "gap_at_face_eV": 0.18, "tensile_surface_stress_averaged_over_directions_N_per_m": 0.0, "outer_atoms_move_out_from_slab_middle_A": {"Te": 0.04}}, "ground_state": {"method": "r²SCAN+rVV10", "program": "dft", "energy_above_hull_meV_per_atom": 44, "magnetic_order": "none"}, "run_times": {"this_property": ["The learned potential PET-OMat, first guess at the structure, which DFT may not use (12 atoms): 15 s on 4 vCPUs (AMD EPYC).", "The learned potential PET-OMat, screening and relaxations of candidate slabs, 3 runs (at most 128 atoms): from 59 s (1 face) to 4.3 min (12 faces) on 16 vCPUs, summing to 6.5 min.", "r²SCAN+rVV10 relaxation in a fixed cell, 2 runs (24 atoms, 12 k-points, cell with vacuum, 6 steps): 74 s to 2.2 min each on 4 vCPUs.", "r²SCAN+rVV10 relaxation in a fixed cell (36 atoms, 12 k-points, cell with vacuum, 6 steps): 5 s on one H100 GPU.", "r²SCAN+rVV10 single point, 7 runs: from 14 s (12 atoms, 80 k-points) to 2.4 min (36 atoms, 16 k-points, cell with vacuum) on 4 vCPUs, summing to 8.8 min.", "r²SCAN+rVV10 single point, 2 runs: 33 s (12 atoms, 640 k-points) and 74 s (36 atoms, 64 k-points, cell with vacuum) on 16 vCPUs (AMD EPYC).", "r²SCAN+rVV10 single point with band energies (36 atoms, 16 k-points, bands at 16 k-points, cell with vacuum): 5 s on one H100 GPU.", "r²SCAN+rVV10 single point with band energies (12 atoms, 64 k-points, bands at 1 k-point): 31 s on 4 vCPUs (Intel Xeon Platinum 8488C).", "HSE06 single point with band energies, 2 runs (12 atoms, 48 k-points): 59 s (bands at 5 k-points) and 2.2 min (bands at 4 k-points) on 16 vCPUs.", "HSE06 single point (12 atoms, 48 k-points): 3.0 min on 16 vCPUs (AMD EPYC).", "r²SCAN+rVV10 single point with band energies (12 atoms, 48 k-points, bands at 1 k-point): 26 s on 4 vCPUs (AMD EPYC).", "r²SCAN+rVV10 single point with band energies, 2 runs (cell with vacuum): 68 s (36 atoms, 16 k-points, bands at 16 k-points) and 8.1 min (72 atoms, 40 k-points, bands at 17 k-points) on 16 vCPUs (AMD EPYC).", "r²SCAN+rVV10 single point, 2 runs (24 atoms, 9 k-points, cell with vacuum): 34 to 35 s each on 4 vCPUs (AMD EPYC).", "r²SCAN+rVV10 single point, 7 runs: from 28 s (24 atoms, 60 k-points) to 5.9 min (72 atoms, 40 k-points, cell with vacuum) on 16 vCPUs (AMD EPYC), summing to 19 min.", "HSE06 single point, 2 runs (24 atoms, 9 k-points, cell with vacuum): 89 to 97 s each on 16 vCPUs (AMD EPYC).", "r²SCAN+rVV10 relaxation in a fixed cell, 4 runs (cell with vacuum): from 53 s (36 atoms, 12 k-points, 6 steps) to 7.3 min (72 atoms, 6 k-points, 14 steps) on 16 vCPUs, summing to 17 min.", "Together these used 18 vCPU-hours and 10 s of an H100.", "These runs were for 4 cuts of its faces together."]}}